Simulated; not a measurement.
{"formula": "PbCuO2Cl", "space_group": "Cmcm", "property": "orbital make-up of the electronic states", "method": {"name": "r²SCAN+U (U = 3 eV on Cu), with Löwdin's projections of the states", "program": "our DFT code", "known_error": "In our tests on eleven compounds of Cr to Ni, VASP's U, which acts on other orbitals than our DFT code's, gave the d states 1 to 9 points more of the valence edge, in one made the lowest empty state another band's, and moved the d states' centre up by up to 0.4 eV and the anion's p down by up to 0.6 in the five where those were compared, while another choice of orbitals often changes a share by 10 to 60% of itself."}, "notes": ["Our DFT code projects the states on free atoms' orbitals, made orthogonal by Löwdin's method, and our own script averages over energy, so counts and shares are approximate.", "A shell's centre is the mean energy of the middle 80% of its filled states, over all its element's atoms, and its marks are the means around their 10% and 90% points. Its count includes its share of the bonds, so a formally empty shell has one too.", "What a shell has below the lowest energy that is counted, as in the 2s bands of N, O and F, is left out, so its count can be short.", "Energies are from the valence-band top, and states are counted down to −12 eV, or −17 for Pb 6s. A shell may have gaps between its marks, so its centre is a mean and needn't be a level. Weight in a distant band can pull a mark far out, and the centre too.", "The U lowers the filled states of the shell that it acts on and raises the empty ones, so these figures depend on its size.", "The shares of the highest filled and the lowest empty state are means over any states that are degenerate with them. Those within 0.3 eV can differ, since a flatter band nearby can outweigh that state.", "The rest of the states lies in shells that aren't named, such as most elements' outer s, or in no orbital, as between the atoms. Most metals' empty p shells aren't projected on, so their neighbours' counts and shares take in part of that weight.", "These states are calculated without spin–orbit coupling, which would split Pb 6p.", "The remaining notes are on the crystal's structure and ground state.", "r²SCAN+U puts Cu's and Ag's filled d levels too high, so such a compound's gap is typically 0.8 to 1.5 eV too narrow, and can close."], "values": {"filled_shells": {"Pb 6s": {"electrons_per_atom": 1.9, "centre_eV": -5.69, "lower_mark_eV": -7.7, "upper_mark_eV": -0.6}, "Pb 6p": {"electrons_per_atom": 0.9, "centre_eV": -3.01, "lower_mark_eV": -5.3, "upper_mark_eV": -1.5}, "Cu 3d": {"electrons_per_atom": 9.0, "centre_eV": -4.37, "lower_mark_eV": -6.1, "upper_mark_eV": -2.1}, "O 2p": {"electrons_per_atom": 4.9, "centre_eV": -3.08, "lower_mark_eV": -6.3, "upper_mark_eV": -1.0}, "Cl 3p": {"electrons_per_atom": 5.5, "centre_eV": -1.86, "lower_mark_eV": -3.5, "upper_mark_eV": -0.8}}, "shares_within_0.3_eV_of_the_valence_band_top_percent": {"O 2p": 49, "Cl 3p": 20, "Pb 6s": 16, "Cu 3d": 11, "Pb 6p": 2, "the rest": 2}, "shares_within_0.3_eV_of_the_conduction_band_bottom_percent": {"O 2p": 46, "Cu 3d": 36, "Cl 3p": 5, "Pb 6p": 5, "Pb 6s": 3, "the rest": 5}, "shares_of_the_highest_filled_state_percent": {"O 2p": 47, "Cl 3p": 23, "Pb 6s": 18, "Cu 3d": 9, "Pb 6p": 2, "the rest": 2}, "shares_of_the_lowest_empty_state_percent": {"O 2p": 40, "Cu 3d": 34, "Cl 3p": 7, "Pb 6p": 7, "Pb 6s": 5, "the rest": 6}}, "structure": {"cell": {"a": 5.48, "b": 12.241, "c": 5.315}, "sites": [["Pb", "4c", 0, 0.1281, 0.25], ["Cu", "4c", 0, 0.4908, 0.25], ["O", "8e", 0.2716, 0, 0], ["Cl", "4c", 0, 0.7494, 0.25]], "relaxed_in": "r²SCAN+U (U = 3 eV on Cu)", "starting_structure": "a calculated one from the Alexandria database"}, "ground_state": {"method": "r²SCAN+U", "program": "our DFT code", "energy_above_hull_meV_per_atom": 65, "magnetic_order": "none"}, "run_times": {"this_property": ["Our DFT code, r²SCAN+U single point with density of states (10 atoms, 6×6×6 k-mesh, 11×11×11 k-mesh for the density of states): 30 s on 16 vCPUs (Intel Xeon)."]}}